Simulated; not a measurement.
{"formula": "MgPuO4", "space_group": "P2_1/c", "property": "magnetic ground state among collinear orders", "method": {"name": "r²SCAN+U (U = 1 eV on Pu)", "program": "dft", "known_error": "Our tests don't give its error for the magnetic order of a compound of Np or Pu, and it can choose the wrong order, or give one to a crystal that really has none."}, "notes": ["The moments are spins alone, and a site's is that within a sphere whose radius is about 0.4 of its atom's shortest bond.", "A label such as O1 counts that element's sites, in the structure's order.", "The values with spin–orbit coupling rest on a further run, with no atom moved and the spins started along c. All the others leave it out. A small change in an actinide's spin doesn't show that the coupling matters little.", "The moments on plutonium are the spins alone, without the orbital moment, which opposes the spin and is usually as large or larger. The real moments on plutonium, and their order, may be quite different, or they may vanish."], "caution": "Some of these results are doubtful; see the notes after them.", "values": {"magnetic_order": "ferromagnetic", "kind_of_order_is_decided_in_this_method": false, "net_moment_μB_per_formula_unit": 2.0, "magnetisation_T": 0.3, "site_moments_μB": {"Pu": 1.95, "O1": -0.13, "O2": -0.09}, "with_spin_orbit": {"sizes_of_spin_moments_μB": {"Pu": 1.79}, "net_spin_moment_μB_per_formula_unit": 1.89}, "without_it_on_the_same_k_points": {"sizes_of_spin_moments_μB": {"Pu": 1.95}, "net_spin_moment_μB_per_formula_unit": 2.0}, "list_of_orders": [{"order": "parallel spins", "energy_meV_per_magnetic_atom": 0}, {"order": "spins opposed in none of the Pu–Pu pairs at 3.91 Å, none at 4.96 Å and all at 5.69 Å", "energy_meV_per_magnetic_atom": 0.2}, {"order": "spins opposed in 1/4 of the Pu–Pu pairs at 3.91 Å, half at 4.96 Å and none at 5.69 Å", "energy_meV_per_magnetic_atom": 4.1}, {"order": "spins opposed in half of the Pu–Pu pairs at 3.91 Å, all at 4.96 Å and none at 5.69 Å", "energy_meV_per_magnetic_atom": 6.9}, {"order": "spins opposed in all of the Pu–Pu pairs at 3.91 Å, none at 4.96 Å and all at 5.69 Å", "energy_meV_per_magnetic_atom": 11.7}]}, "structure": {"cell": {"a": 5.695, "b": 4.96, "c": 6.047, "beta": 115.31}, "sites": [["Mg", "2a", 0, 0, 0], ["Pu", "2d", 0.5, 0, 0.5], ["O", "4e", 0.1792, 0.1899, 0.3611], ["O", "4e", 0.3348, 0.6998, 0.6613]], "relaxed_in": "r²SCAN+U (U = 1 eV on Pu)", "starting_structure": "a guess, made by putting other elements into another crystal's structure, and relaxing or resizing it with learned potentials"}, "ground_state": {"method": "r²SCAN+U", "program": "dft", "energy_above_hull_meV_per_atom": 85}, "notes_on_the_results": {"notes": ["By their coarse meshes of k-points, the list's energies can be several meV off.", "The magnetic order is undecided, since the lowest states are too close to rank with confidence. One of them has opposed spins and no net moment, and the values are for another.", "This is the lowest state found from 12 collinear starts. The list's distances and energies, per Pu, are from rougher runs with fewer k-points, on the structure relaxed from parallel spins. With the full k-points, and relaxed only where that promised a gain, the best other state lies 0.2 meV per Pu higher. The gap depends on the order: in r²SCAN+U and on the same k-points, another state, with opposed spins and no net moment, has a gap that is 0.10 eV wider. The list leaves out further states, from +7.1 up.", "The electrons with a U may settle in several states, and this is the lowest that a search found in this cell."]}}